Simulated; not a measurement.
{"formula": "LaPTe", "space_group": "P2_1/m", "property": "band gap", "method": {"name": "HSE06, without phonons or spin–orbit coupling, but for the values that name the coupling", "program": "dft", "known_error": "In our tests HSE06 closed several narrow gaps, of up to 0.3 eV, and an optical one of 0.75 eV. A zero can also be false where the real crystal has a lower symmetry."}, "notes": ["The calculation keeps the crystal's symmetry, so it could miss a gap that needs orbitals or charges to order, or atoms to pair."], "caution": "The crystal's structure or ground state is in some doubt; see the notes after the results.", "values": {"band_gap_eV": 0.0, "band_gap_with_spin_orbit_eV": 0.0}, "structure": {"cell": {"a": 4.405, "b": 4.069, "c": 9.192, "beta": 94.19}, "sites": [["La", "2e", 0.2157, 0.25, 0.2479], ["P", "2e", 0.645, 0.25, 0.014], ["Te", "2e", 0.2623, 0.25, 0.627]], "relaxed_in": "r²SCAN+rVV10", "starting_structure": "a calculated one from the Alexandria database"}, "ground_state": {"method": "r²SCAN+rVV10", "program": "dft", "energy_above_hull_meV_per_atom": 83, "band_gap_eV": 0.0, "band_gap_with_spin_orbit_eV": 0.0, "magnetic_order": "none"}, "notes_on_the_results": {"notes": ["The valence and conduction bands overlap, by at least 0.38 eV.", "When HSE06 is made self-consistent with spin–orbit coupling, any gap is still under 0.05 eV.", "The remaining notes are on the crystal's structure and ground state.", "Another structure of this formula, one built by analogy with a form of LaPS, in space group Pnma, lies 68 meV per atom below the crystal."]}, "run_times": {"this_property": ["HSE06 single point with band energies (6 atoms, 96 k-points, bands at 11 k-points): 23 s on 16 vCPUs (Intel Xeon).", "HSE06+SOC single point with band energies (6 atoms, 96 k-points, bands at 3 k-points): 2.7 min on 16 vCPUs (Intel Xeon).", "Together these used 49 vCPU-minutes."]}}